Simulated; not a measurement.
{"formula": "Sc6ZnAl3", "space_group": "P2_1/m", "property": "magnetic ground state among collinear orders", "method": {"name": "r²SCAN", "program": "dft", "known_error": "On metals with no moment on V to Ni or in an f shell in our tests, it told rightly whether a magnet has a net moment or is an antiferromagnet in 4 of 7, gave moments to 7 of 18 that have no magnetic order, and made weak magnets' moments several times too large. Its competing phases and elements may have used any of our builds. Put on one zero, their energies agreed within 0.13 meV per atom in nine of ten, but about one magnetic run in fifty ended in another state."}, "notes": ["The moments are spins alone, and a site's is that within a sphere whose radius is about 0.4 of its atom's shortest bond.", "A label such as Sc1 counts that element's sites, in the structure's order."], "caution": "Some of these results are doubtful; see the notes after them.", "values": {"magnetic_order": "antiferromagnetic", "kind_of_order_is_decided_in_this_method": false, "net_moment_μB_per_formula_unit": 0.0, "site_moments_μB": {"Sc1": [0.07, -0.07], "Sc3": [0.27, -0.27], "Sc4": [0.15, -0.15], "Sc5": [0.09, -0.09], "Sc6": [0.04, -0.04]}, "list_of_orders": [{"order": "the ground state's order (spins opposed in all of the Sc4–Sc4 pairs at 6.80 Å and all of the Sc3–Sc4 pairs at 7.60 Å)", "energy_meV_per_magnetic_atom": -2.8}, {"order": "spins opposed in all of the Sc4–Sc4 pairs at 6.80 Å and none of the Sc3–Sc4 pairs at 7.60 Å (0.2 μB on only half of the Sc)", "energy_meV_per_magnetic_atom": -1.9}, {"order": "spins opposed in none of the Sc4–Sc4 pairs at 6.80 Å and all of the Sc3–Sc4 pairs at 7.60 Å (0.3 μB on only half of the Sc)", "energy_meV_per_magnetic_atom": -0.5}, {"order": "parallel spins (0.2 μB on only half of the Sc)", "energy_meV_per_magnetic_atom": 0}]}, "structure": {"cell": {"a": 8.352, "b": 4.831, "c": 10.615, "beta": 109.07}, "sites": [["Sc", "2e", 0.0385, 0.25, 0.4188], ["Sc", "2e", 0.2559, 0.25, 0.0027], ["Sc", "2e", 0.3607, 0.25, 0.3334], ["Sc", "2e", 0.4012, 0.25, 0.6281], ["Sc", "2e", 0.6582, 0.25, 0.1958], ["Sc", "2e", 0.8339, 0.25, 0.833], ["Zn", "2e", 0.5394, 0.25, 0.9027], ["Al", "2e", 0.1106, 0.25, 0.7183], ["Al", "2e", 0.7285, 0.25, 0.5299], ["Al", "2e", 0.9712, 0.25, 0.1256]], "relaxed_in": "r²SCAN", "starting_structure": "a calculated one from the Alexandria database"}, "ground_state": {"method": "r²SCAN", "program": "dft", "energy_above_hull_meV_per_atom": 37}, "notes_on_the_results": {"notes": ["By their coarse meshes of k-points, the list's energies can be several meV off.", "The magnetic order is undecided, since the lowest states are too close to rank with confidence. One of them has a net moment of 1.0 μB per formula unit, and the values are for another. Spins are parallel out to 5.71 Å, and opposed in all of the Sc4–Sc4 pairs at 6.80 Å and in all of the Sc3–Sc4 pairs at 6.94 Å. The spins form (1 0 −1) layers 1.7 to 4.1 Å apart, three up and three down. DFT often gives a metal weak moments that the real one lacks, so this one's may not be real.", "This is the lowest state found from ten collinear starts. The list's distances and energies, per magnetic atom, are from rougher runs with fewer k-points, on the structure relaxed from parallel spins. With the full k-points, and relaxed only where that promised a gain, this state lies 3.1 meV per magnetic atom below parallel spins. Relaxing this order promised next to no gain, so its structure is the one to which the parallel start relaxed. The list leaves out the state without moments, which lies at +4.6. The atoms that count as magnetic here are 1/3 of the Sc."]}}